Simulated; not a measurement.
{"formula": "C10H13CuN3O7", "space_group": "P-1", "property": "Bader charges", "method": {"name": "r²SCAN+rVV10, with Bader's analysis of the density", "program": "our DFT code", "known_error": "In our tests on over 100 crystals, our DFT code's and VASP's mean charges of an element differed by 0.01 e in the median, and by about 0.3 e at most, in perchlorates, where our DFT code's match a calculation with all the electrons."}, "notes": ["Sites are numbered by element in the order of the structure's list, and are given only where an element's atoms differ by 0.05 e or more.", "A Bader charge is not an oxidation state: in a salt it's usually smaller, and in an alloy it also counts how the atoms share the space.", "Our own script averages the atoms' charges, and gives any maximum of the density on a bond between two like atoms of a non-metal or metalloid to those atoms.", "The remaining notes are on the crystal's structure and ground state.", "r²SCAN binds monovalent Cu in oxides too weakly against divalent Cu and the metal, by about 0.1 eV for each Cu atom in our test against measurement. So it makes Cu₂O unstable against CuO and Cu, though the real one is stable.", "Without a U, the gap in r²SCAN+rVV10 of a compound with moments on an open d shell can be several times too narrow.", "r²SCAN+rVV10 can choose the wrong magnetic order, or give one to a crystal that really has none."], "caution": "The crystal's structure or ground state is in some doubt; see the notes after the results.", "structure": {"cell": {"a": 6.865, "b": 9.575, "c": 10.082, "alpha": 79.51, "beta": 81.12, "gamma": 72.33}, "sites": [["N", "2i", 0.076, 0.1921, 0.0398], ["N", "2i", 0.0775, 0.2141, 0.8187], ["N", "2i", 0.3035, 0.9462, 0.7873], ["H", "2i", 0.102, 0.1467, 0.1394], ["H", "2i", 0.0978, 0.5588, 0.2134], ["H", "2i", 0.1054, 0.5895, 0.9318], ["H", "2i", 0.179, 0.553, 0.4369], ["H", "2i", 0.2754, 0.5218, 0.6985], ["H", "2i", 0.3105, 0.3857, 0.4632], ["H", "2i", 0.3343, 0.8961, 0.1243], ["H", "2i", 0.3883, 0.3998, 0.171], ["H", "2i", 0.4247, 0.2946, 0.643], ["H", "2i", 0.4412, 0.7973, 0.6538], ["H", "2i", 0.4435, 0.3491, 0.9282], ["H", "2i", 0.4437, 0.8458, 0.4302], ["H", "2i", 0.5156, 0.4754, 0.6756], ["Cu", "2i", 0.1645, 0.1168, 0.6558], ["C", "2i", 0.0093, 0.234, 0.4123], ["C", "2i", 0.0313, 0.653, 0.1413], ["C", "2i", 0.0339, 0.6662, 0.0029], ["C", "2i", 0.1429, 0.1225, 0.9297], ["C", "2i", 0.1536, 0.0776, 0.396], ["C", "2i", 0.2729, 0.9745, 0.9169], ["C", "2i", 0.3623, 0.8703, 0.0215], ["C", "2i", 0.4226, 0.8143, 0.7588], ["C", "2i", 0.4827, 0.295, 0.1422], ["C", "2i", 0.4863, 0.7334, 0.9908], ["O", "2i", 0.0156, 0.733, 0.4675], ["O", "2i", 0.0702, 0.6871, 0.687], ["O", "2i", 0.1825, 0.0308, 0.2863], ["O", "2i", 0.2344, 0.0036, 0.5029], ["O", "2i", 0.2727, 0.471, 0.3932], ["O", "2i", 0.3973, 0.4387, 0.718], ["O", "2i", 0.4203, 0.2236, 0.583]], "relaxed_in": "r²SCAN+rVV10", "starting_structure": "a measured one from the Crystallography Open Database"}, "values": {"mean_charges_e": {"N": -1.32, "H": 0.39, "Cu": 1.2, "C": 0.64, "O": -1.25}, "charges_of_unlike_sites_e": {"N1": -1.36, "N2": -1.29, "N3": -1.31, "H1": 0.56, "H2": 0.15, "H3": 0.14, "H4": 0.63, "H5": 0.63, "H6": 0.62, "H7": 0.13, "H8": 0.1, "H9": 0.65, "H10": 0.11, "H11": 0.14, "H12": 0.62, "H13": 0.63, "C1": 1.75, "C2": 0.45, "C3": 0.4, "C4": 1.06, "C5": 1.72, "C6": 0.52, "C7": -0.01, "C8": 0.54, "C9": -0.01, "C10": -0.03, "O1": -1.22, "O2": -1.25, "O3": -1.26, "O4": -1.22, "O5": -1.26, "O6": -1.27, "O7": -1.27}, "mean_basin_volumes_Å3": {"N": 13.1, "H": 3.6, "Cu": 10.5, "C": 8.9, "O": 17.2}}, "ground_state": {"method": "r²SCAN+rVV10", "program": "our DFT code", "energy_above_hull_meV_per_atom": 161, "magnetic_order": "ferromagnetic", "kind_of_order_is_decided_in_this_method": false}, "notes_on_the_results": {"notes": ["The remaining notes are on the crystal's structure and ground state.", "Its volume ends 6% smaller than in the measured structure from which it began. The calculation leaves out thermal and zero-point expansion.", "The magnetic order is undecided, since the lowest states are too close to rank with confidence."]}, "run_times": {"this_property": ["Our DFT code, r²SCAN+rVV10 single point with Bader charges (68 atoms, 72 k-points, spin-polarised): 98 s on 16 vCPUs (AMD EPYC)."]}}